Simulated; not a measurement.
{"formula": "Tl4WF7", "space_group": "C2/m", "property": "band gap", "method": {"name": "HSE06, without phonons or spin–orbit coupling", "program": "dft", "known_error": "In our one test on a magnet of a 4d or 5d metal HSE06's gap was about 2 eV wider than the measured one, and in 44 magnetic insulators of 3d metals it missed by 0.7 eV on average."}, "notes": ["Whether the gap is direct is judged in the zone of the magnetic cell, which is twice as large as the crystal's primitive cell and folds its bands.", "Spin–orbit coupling, which is left out, may narrow this gap.", "In our tests on 202 insulators with thallium, it took 0.15 eV off the gap in the median, and up to 1.0.", "An atomic sphere holds only a third to three quarters of a 4d or 5d ion's spin.", "The remaining notes are on the crystal's structure and ground state.", "The gap in r²SCAN+U may be too narrow, but a U on Mo or W can also open a gap in a crystal that is really a metal.", "The magnetic orders were compared without spin–orbit coupling, which is strong on W, and can change which is lowest.", "r²SCAN+U can choose the wrong magnetic order, or give one to a crystal that really has none."], "caution": "The crystal's structure or ground state is in some doubt; see the notes after the results.", "structure": {"cell": {"a": 12.694, "b": 4.182, "c": 10.88, "beta": 120.8}, "sites": [["Tl", "4i", 0.1861, 0, 0.7955], ["Tl", "4i", 0.4041, 0, 0.5957], ["W", "2a", 0, 0, 0], ["F", "2b", 0, 0.5, 0], ["F", "4i", 0.0553, 0, 0.2142], ["F", "4i", 0.1829, 0, 0.0548], ["F", "4i", 0.2062, 0, 0.5691]], "relaxed_in": "r²SCAN+U (U = 3 eV on W)", "starting_structure": "a calculated one from the Alexandria database"}, "values": {"band_gap_eV": 1.81, "gap_type": "direct", "least_direct_gap_eV": 1.81, "band_gap_with_spin_orbit_eV": null, "sizes_of_the_largest_moments_within_atomic_spheres_μB": {"W": 1.48}}, "ground_state": {"method": "r²SCAN+U", "program": "dft", "energy_above_hull_meV_per_atom": 60, "band_gap_eV": 2.13, "band_gap_with_spin_orbit_eV": 1.91, "magnetic_order": "antiferromagnetic"}, "notes_on_the_results": {"notes": ["HSE06 with spin–orbit coupling isn't set up here for magnets. The change that the coupling makes in r²SCAN+U would leave a gap of 1.58 eV, but what it does to this partly filled shell there needn't hold in HSE06.", "The remaining notes are on the crystal's structure and ground state.", "The lowest calculated mixture of competing phases rests on the fitted energy of W, with which that metal's compounds are usually off by 0.1 eV for each of its atoms, and seldom by over 0.3. Alloys and other metal-rich compounds of W are left out in r²SCAN+U, and one of them might lower the mixture."]}, "run_times": {"this_property": ["HSE06 single point with band energies (24 atoms, 18 k-points, bands at 7 k-points, spin-polarised): 65 s on 16 vCPUs (AMD EPYC).", "PBEsol+U single point (24 atoms, 6 k-points, spin-polarised): 9 s on 4 vCPUs (AMD EPYC).", "HSE06 single point (24 atoms, 18 k-points, spin-polarised): 37 s on 16 vCPUs (AMD EPYC).", "Together these used 28 vCPU-minutes."]}}